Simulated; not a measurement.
{"formula": "C16H13BrO2S", "space_group": "P-1", "property": "band gap", "method": {"name": "HSE06, without phonons or spin–orbit coupling, but for the values that name the coupling", "program": "dft", "known_error": ""}, "notes": ["Coordinates of k are in the reciprocal axes of the conventional cell."], "structure": {"cell": {"a": 7.697, "b": 8.165, "c": 12.027, "alpha": 76.94, "beta": 71.29, "gamma": 69.52}, "sites": [["C", "2i", 0.0753, 0.3879, 0.3354], ["C", "2i", 0.0883, 0.4031, 0.2158], ["C", "2i", 0.1391, 0.0246, 0.734], ["C", "2i", 0.1477, 0.22, 0.389], ["C", "2i", 0.1626, 0.9662, 0.847], ["C", "2i", 0.1722, 0.257, 0.1523], ["C", "2i", 0.1809, 0.2818, 0.0233], ["C", "2i", 0.23, 0.0704, 0.3302], ["C", "2i", 0.2352, -0.0032, 0.5225], ["C", "2i", 0.2436, 0.0897, 0.2096], ["C", "2i", 0.2566, 0.927, 0.6406], ["C", "2i", 0.2836, 0.9264, 0.4191], ["C", "2i", 0.3001, 0.8075, 0.8681], ["C", "2i", 0.3892, 0.3155, 0.6754], ["C", "2i", 0.3956, 0.7682, 0.6641], ["C", "2i", 0.4166, 0.7062, 0.778], ["H", "2i", 0.0176, 0.5016, 0.3827], ["H", "2i", 0.0271, 0.1453, 0.7181], ["H", "2i", 0.0352, 0.5326, 0.1692], ["H", "2i", 0.0395, 0.3005, 0.0117], ["H", "2i", 0.0729, 0.0442, 0.9177], ["H", "2i", 0.2254, 0.3978, 0.9762], ["H", "2i", 0.2821, 0.167, 0.9814], ["H", "2i", 0.3061, 0.9766, 0.1615], ["H", "2i", 0.3195, 0.4498, 0.6971], ["H", "2i", 0.3206, 0.2883, 0.618], ["H", "2i", 0.3866, 0.2201, 0.7552], ["H", "2i", 0.4932, 0.6934, 0.5927], ["H", "2i", 0.4736, 0.4159, 0.2062], ["O", "2i", 0.1533, 0.1762, 0.5048], ["O", "2i", 0.2764, 0.6794, 0.3139], ["S", "2i", 0.3641, 0.7001, 0.4026], ["Br", "2i", 0.3257, 0.7311, 0.025]], "relaxed_in": "r²SCAN+rVV10", "starting_structure": "a measured one from the Crystallography Open Database"}, "values": {"band_gap_eV": 3.4, "gap_type": "direct", "valence_top_at": "zone-boundary point k = (0.5, 0.5, 0)", "conduction_bottom_at": "zone-boundary point k = (0.5, 0.5, 0)", "least_direct_gap_eV": 3.4, "band_gap_with_spin_orbit_eV": 3.4}, "ground_state": {"method": "r²SCAN+rVV10", "program": "dft", "energy_above_hull_meV_per_atom": 221, "band_gap_eV": 2.76, "magnetic_order": "none"}, "notes_on_the_results": {"notes": ["Spin–orbit coupling doesn't change the gap in r²SCAN on this structure, and so is taken not to change HSE06's.", "The remaining notes are on the crystal's structure and ground state.", "Its volume ends 5% smaller than in the measured structure from which it began. The calculation leaves out thermal and zero-point expansion."]}, "run_times": {"this_property": ["HSE06 single point with band energies (66 atoms, 18 k-points, bands at 6 k-points): 46 s on 32 vCPUs (Intel Xeon).", "r²SCAN single point, 2 runs (66 atoms): 16 s (18 k-points) and 32 s (60 k-points) on 16 vCPUs (Intel Xeon).", "r²SCAN single point with band energies, 2 runs (66 atoms, 18 k-points): 20 s (bands at 7 k-points) and 39 s (bands at 96 k-points) on 16 vCPUs (Intel Xeon).", "r²SCAN+SOC single point with band energies (66 atoms, 18 k-points, with a search for the band edges over many further k-points): 20 s on 16 vCPUs (AMD EPYC).", "Together these used 58 vCPU-minutes.", "Of these, the runs added for a study of the band edges with spin–orbit coupling (methods run: r²SCAN, r²SCAN+SOC) used 34 vCPU-minutes.", "A calculation may also rest on runs that weren't added for it."]}}